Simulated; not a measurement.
{"formula": "MgMn2WO6", "space_group": "P2_1/c", "property": "band gap and magnetic moments under pressure", "method": {"name": "r²SCAN+U (U = 1.7 eV on Mn and 3 eV on W), from cells of slightly less and more volume with the shape and atoms relaxed, at 0 K", "program": "dft", "known_error": "In our tests of r²SCAN on nine mostly stiff crystals without moments, the gap's dE/d ln V was on average 1.0 eV from the measured one and its dE/dP 7 meV per GPa, though a soft crystal's error per GPa can be many times that, and those tests say nothing of a magnet's slopes."}, "notes": ["The slopes leave out spin–orbit coupling, which can change them.", "The remaining notes are on the crystal's structure and ground state.", "In our tests on oxides of divalent Mn or Ni, the gap in r²SCAN with a U was mostly too narrow, by up to 1.8 eV.", "With spin–orbit coupling a gap in r²SCAN+U is usually too narrow, so it needn't be nearer the real one than the gap without.", "r²SCAN+U can choose the wrong magnetic order, or give one to a crystal that really has none."], "structure": {"cell": {"a": 5.212, "b": 5.395, "c": 9.237, "beta": 124.37}, "sites": [["Mg", "2a", 0, 0, 0], ["Mn", "4e", 0.2578, 0.0499, 0.7472], ["W", "2d", 0.5, 0, 0.5], ["O", "4e", 0.1433, 0.0559, 0.2618], ["O", "4e", 0.2521, 0.6816, 0.0563], ["O", "4e", 0.3963, 0.2011, 0.0692]], "relaxed_in": "r²SCAN+U (U = 1.7 eV on Mn and 3 eV on W)", "starting_structure": "a calculated one from the Open Quantum Materials Database"}, "values": {"gap_slope_with_pressure_meV_per_GPa": -13.0, "gap_slope_with_log_volume_eV": 2.07, "least_direct_gap_slope_with_log_volume_eV": 2.4, "log_moment_slope_with_log_volume": 0.09, "hydrostatic_bulk_modulus_GPa": 159}, "ground_state": {"method": "r²SCAN+U", "program": "dft", "energy_above_hull_meV_per_atom": 22, "band_gap_eV": 2.58, "band_gap_with_spin_orbit_eV": 2.47, "magnetic_order": "antiferromagnetic"}, "notes_on_the_results": {"notes": ["With 2% less and more volume (steps of 0.02 in ln V), and the shape and atoms relaxed, in the same magnetic order, the pressure changes by +3.34 and −3.04 GPa, which is a bulk modulus of 159 GPa. Each 1% of volume changes a by 0.35%, b by 0.24% and c by 0.39%, and the angles too.", "The r²SCAN+U gap changes by −44 meV when squeezed and by +39 meV when stretched, so dE/d ln V is 2.07 eV and dE/dP is −13.0 meV per GPa.", "The least direct gap changes by −50 meV when squeezed and by +46 meV when stretched, so its dE/d ln V is 2.40 eV and its dE/dP is −15.1 meV per GPa.", "The integral of the spin density's size, which is 0.97 μB per atom, changes by −0.19% when squeezed and by +0.18% when stretched, so d ln m/d ln V is 0.09."]}, "run_times": {"this_property": ["r²SCAN+U relaxation in a fixed cell, 9 runs (20 atoms, 200 k-points, spin-polarised): from 25 s (2 steps) to 2.3 min (5 steps) on 16 vCPUs, summing to 12 min.", "r²SCAN+U single point with band energies, 3 runs (20 atoms, 200 k-points, spin-polarised): from 45 s (bands at 81 k-points) to 59 s (bands at 103 k-points) on 16 vCPUs (Intel Xeon), summing to 2.6 min.", "Together these used 3.9 vCPU-hours."]}}